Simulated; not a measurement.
{"title": "Selective deposition: H₂ [hydrogen] on what MoOF₄ [tetrafluorooxomolybdenum] leaves on Si(100)-(2×1), with one H on each dimer atom", "notation": "A star marks what is bound to the surface. μ-O is an oxo ligand that also binds the face. Where an atom is called the face's, it may be the fragment's.", "series": [{"series": "Selective deposition: H₂ [hydrogen] on what MoOF₄ [tetrafluorooxomolybdenum] leaves on each surface", "what_changes": "the surface"}, {"series": "Selective deposition: H₂ [hydrogen] on what each precursor leaves on Si(100)-(2×1), with one H on each dimer atom", "what_changes": "the precursor"}, {"series": "Selective deposition: each co-reactant on what MoOF₄ [tetrafluorooxomolybdenum] leaves on Si(100)-(2×1), with one H on each dimer atom", "what_changes": "the co-reactant"}], "method": {"slab": "The slab was cut from the bulk crystal, with 7 atomic layers and an H-capped back. The lowest 2 layers and their H are held. It carries the product of the fastest first reaction that was found, MoOF₄ → MoOF₄*, with new covalent bonds, with further changes of bonds. For this record DFT relaxed all but the 32 held atoms of the slab's 86 (MoSi₅₆H₂₄OF₄), in a periodic cell of 10.87 by 10.87 Å at 90° (1.18 nm²) that is 30 Å high.", "dft": "Plane-wave PAW DFT, with a cutoff of 570 eV (around which the plane waves fade out), a 2×2 mesh of k-points shifted from Γ by 0.5 and 0.5 of a step, Gaussian smearing of 0.01 eV and a dipole correction. Each gas is one molecule in a box, at the same cutoff. Structures were converged on r²SCAN+rVV10's own forces, to 0.03 eV/Å unless a doubt says otherwise, by our optimiser, in which a learned potential only chooses the next point. Each energy is then a single point with a search for lower electronic states, magnetic ones included. The values in HSE06-D3(BJ), optB88-vdW and rev-vdW-DF2 are such single points on r²SCAN+rVV10's structures, and not those methods' own minima or saddles. ωB97M-V was run only where r²SCAN+rVV10 gives the slab a gap of over 1.2 eV in all the states concerned.", "search_for_poses": "The bound state is the lowest unreacted one that the searches for reactions met, so only places near the reacting sites were tried.", "search_for_reactions": "The sorts of reaction were chosen by rule, from the molecule's groups and the face's sites. Each was searched with the potential PET-MAD (PET-MAD-S 1.6, learned from r²SCAN without spin), with D3(BJ) added, from many docked starts at a few sites of each kind, by climbing from half-made bonds and by driving them. A second search with a learned potential proposed further paths. DFT followed the likeliest paths of the likeliest sorts, going by their tops and by how firmly their products are held. A product is its own path's, and a lower one may lie at another site. A saddle has a negative curvature in DFT, and was followed down on both sides. No barrier was searched for between the gas, the bound state and a path's own start. A lower path, or another reaction altogether, may exist.", "warnings": "The optimiser's points go through the program's interface for dynamics, which can warn of a trajectory's energy whenever the search jumps to an unrelated structure. A real change of electronic state at a given structure shows against its single point, and is then listed as a doubt.", "states": "All of these are r²SCAN+rVV10's, unless a key names another method. An atom's number is its place in the cell, and a bonded neighbour is any atom within about 1.3 times the sum of the covalent radii, which at a saddle can be a mere contact. Energies count from the surface before the step, with any arriving gas far away. An imaginary wavenumber is from DFT's curvature along a direction that the optimiser's model gave, so its size is a lower limit. Bader's charges are left out where their basins were doubtful, and on a slab with covalent bonds between like atoms, where their signs can mislead. Löwdin's are on another scale, and are too positive by the electrons that their orbitals miss, as their mean shows. Atoms' moments are Hirshfeld's. A slab's gap and edges are those of the whole thin slab at its k-points, surface states and underside included, so they aren't the material's own. Those points omit Γ, so they can overstate even the slab's gap, and serve only to compare states. Where a molecule has no bound empty level, its LUMO is a state of its box. The dipole is the whole cell's, and is positive where its positive end is on top. Lists of vibrations hold the other atoms still, and so can give a smaller imaginary one. Positions are those of the molecule and the atoms that hold it, with the vacuum along +z."}, "known_errors": ["This method's transition states missed our check against measurements: r²SCAN+rVV10 put 18 of 19, mostly of small molecules on silicon and metals, lower against the gas than experiments do, and was off by 0.38 eV on average (76% of their mean size, or 3.7 decades in a rate at 250 °C), and rev-vdW-DF2 by 0.30 eV (59%). A second check judged r²SCAN+rVV10's mean errors by pass marks that we fixed beforehand. Its measurements are mostly of small molecules, and its desorptions mostly of weakly bound ones, near 200 K. The 55 free-energy barriers to desorption from metals were 22% off, mostly too high, which passes, but is no better than guessing one value for all (rev-vdW-DF2 was 30% off, mostly too low, and misses). Without Au and Ag r²SCAN+rVV10's error is 32%, which would miss. The 31 on bare oxides and graphite were 18% off, which passes (rev-vdW-DF2 was 29% off, and misses). The 20 prefactors of desorption were 1.5 decades off, mostly too high, which only just passes, but is no better than guessing one value for all. The 16 free-energy barriers to a first reaction on metals were 26% off, mostly too low, which misses (rev-vdW-DF2 was 26% off, mostly too low, and misses). The 14 free-energy barriers to a layer's decomposition on metals were 51% off, mostly too high, which misses, and is no better than guessing one value for all (rev-vdW-DF2 was 50% off, and misses). The worst was four times too high, in a perfect layer that left its fragments no free site, and 3 more layers gave no value. The 10 chances that a precursor reacts at a collision were 4.2 decades off, too high in 8, which misses, and is no better than guessing one value for all (rev-vdW-DF2 was 4.0 decades off, too high in 8, and misses). About half of those references are our estimates from the dose that saturates a face, whereas the calculation is for its best site. The 12 chances that H₂ or CH₄ reacts at a collision with a metal were 1.6 decades off, too high in 12, which passes (rev-vdW-DF2 was 1.0 decades off, too high in 10, and passes). The 43 full layers' densities were 27% off, which misses. On metals the outcome was right for 42 of 43 molecules that react on heating, and 18 of 27 that leave whole, which misses. Another 5 of its slowest cases hadn't ended. No rate was checked for a precursor of Mo, Ru or Hf, on a native oxide, or for any precursor on a layer.", "In r²SCAN+rVV10, 39 bound states moved by 0.02 eV on average (1% of the binding), and by 0.2 eV at most. The tops of 34 fastest reactions moved by 0.11 eV (11% of the barrier): four were lower by 0.1 to 0.5 eV, and three were higher, the worst by 0.8 and 1.2 eV. Once a slower reaction's top fell by 0.5 eV, which made it the fastest. Both searches share their potentials and their rules for sites, so they can miss the same path.", "Outside the rates, energies are electronic ones, extrapolated to no smearing, with no zero-point, thermal or entropy terms and no spin–orbit coupling. They hold for this slab and coverage, and the slab's size wasn't varied for this case.", "The face is one ideal slab, without steps, defects or impurities other than any that its description names, and it carries one such molecule in each cell.", "These are calculated steps on ideal slabs, and no forecast of whether or where a film grows, even where the methods agree. A rule that we built on such steps called 22 of 50 published cases of selective deposition rightly (44%), where always saying “no selectivity” gets 25.", "Our H-terminated Si(100) is taken to keep all its H, but a dimer's loss of H₂ costs only 2.2 eV on average in r²SCAN+rVV10. So a hot face has some bare dimers, whose reactions are left out, and can outweigh those that are given."], "doubts": ["This is the flat monohydride, whereas a wafer that was last cleaned in HF is rougher and richer in H.", "Some of these results are doubtful; see the notes after them."], "binding": {"value": {"quantity": "adsorption energy, which is negative where it binds. With its sign turned it's the barrier to desorption, if none lies in the way of adsorption", "eV": {"r²SCAN+rVV10": -0.12, "HSE06-D3(BJ)": -0.06, "optB88-vdW": -0.07, "rev-vdW-DF2": -0.05}, "agreement": "The slab's 4 methods with dispersion agree on the sign, and span 0.07 eV, or 58% of r²SCAN+rVV10's value."}, "held_by": "no bond or hydrogen bond, going by distances", "shortest_distances_Å": {"its H to the face's Mo": 2.31}, "states": {"the surface alone": {"bonded_neighbours_Å": {"Mo81": "F86 1.86, F84 1.87, F85 1.87, F83 2.33, O82 1.92"}, "loewdin_charges_e": {"Mo81": 1.79, "mean of all atoms": 0.04}, "moments_muB": {"cell": -2.0, "Mo81": -1.59, "F85": -0.13}, "gap_eV": {"r²SCAN+rVV10": 1.3, "HSE06-D3(BJ)": 2.14}, "band_edges_from_the_vacuum_eV": {"r²SCAN+rVV10": {"highest_filled": -5.68, "lowest_empty": -4.38}, "HSE06-D3(BJ)": {"highest_filled": -6.37, "lowest_empty": -4.22}}, "dipole_e_Å": -0.53}, "the free molecule": {"bonded_neighbours_Å": {"H87": "H88 0.74", "H88": "H87 0.74"}, "loewdin_charges_e": {"H87": 0.04, "H88": 0.04, "mean of all atoms": 0.04}, "homo_lumo_gap_eV": {"r²SCAN+rVV10": 10.91, "HSE06-D3(BJ)": 11.49}}, "the bound molecule": {"bonded_neighbours_Å": {"Mo81": "F85 1.86, F86 1.88, F84 1.88, F83 2.39, O82 1.93", "H87": "H88 0.75", "H88": "H87 0.75"}, "loewdin_charges_e": {"Mo81": 1.75, "H87": 0.07, "H88": 0.07, "mean of all atoms": 0.04}, "moments_muB": {"cell": -2.0, "Mo81": -1.58, "F85": -0.11}, "gap_eV": {"r²SCAN+rVV10": 1.52, "HSE06-D3(BJ)": 2.14}, "dipole_e_Å": -0.13}}, "vibrations": {"method": "r²SCAN+rVV10, harmonic, with imaginary wavenumbers written as negative", "moving_atoms": "H2", "zero_point_energy_less_the_reactants_eV": 0.11, "wavenumbers_per_cm": [4262, 827, 434, 311, 259, 58]}, "positions_Å": "Mo81 0.70 7.46 17.73; O82 -0.35 8.51 16.49; F83 1.21 6.94 15.45; F84 2.44 8.14 17.54; F85 -0.05 8.22 19.26; F86 0.02 5.72 17.55; H87 1.61 6.03 19.31; H88 2.15 6.56 19.29"}, "reactions": [{"sort": "transfer of its hydrogen to the fragment's F", "equation": "MoF₄(μ-O)* + H₂ → MoHF₃(μ-O)* + HF", "reacting_bonds": {"where_the_path's_search_began": "at the grafted Mo, with the molecule's hydrogen going straight to the F", "bonds_to_form": ["H88–F84", "Mo81–H87"], "bonds_to_break": ["H87–H88"], "bonds_free_to_break_or_stay": ["Mo81–F84"]}, "outcome": "Two saddles were found on the path.", "doubts": ["Some of these results are doubtful; see the notes after them."], "values": [{"quantity": "barrier, from the bound molecule to the highest saddle", "eV": {"r²SCAN+rVV10": 0.89, "HSE06-D3(BJ)": 0.94, "optB88-vdW": 0.84, "rev-vdW-DF2": 0.79}, "agreement": "The slab's 4 methods with dispersion span 0.15 eV, or 17% of r²SCAN+rVV10's value."}, {"quantity": "energy of the highest saddle, from the reactants apart", "eV": {"r²SCAN+rVV10": 0.77, "HSE06-D3(BJ)": 0.88, "optB88-vdW": 0.77, "rev-vdW-DF2": 0.74}, "agreement": "The slab's 4 methods with dispersion agree on the sign, and span 0.14 eV, or 18% of r²SCAN+rVV10's value."}, {"quantity": "largest rise to a saddle on the path itself, between the two states that give it in r²SCAN+rVV10", "definition": "The energy of saddle 2 less that of intermediate 1. It's the path's largest rise from a minimum to a later saddle. It isn't that of the equation as written, since other bonds have changed too (in intermediate 1, Si55–H78 parted).", "eV": {"r²SCAN+rVV10": 1.33, "HSE06-D3(BJ)": 1.37, "optB88-vdW": 1.33, "rev-vdW-DF2": 1.24}, "agreement": "The slab's 4 methods with dispersion span 0.13 eV, or 10% of r²SCAN+rVV10's value."}, {"quantity": "reaction energy with all the products on the surface, from the reactants apart", "eV": {"r²SCAN+rVV10": 0.31, "HSE06-D3(BJ)": 0.21, "optB88-vdW": 0.42, "rev-vdW-DF2": 0.38}, "agreement": "The slab's 4 methods with dispersion agree on the sign, and span 0.21 eV, or 68% of r²SCAN+rVV10's value."}, {"quantity": "reaction energy with the by-product in the gas, from the reactants apart", "eV": {"r²SCAN+rVV10": 0.69, "HSE06-D3(BJ)": 0.44, "optB88-vdW": 0.74, "rev-vdW-DF2": 0.66}, "agreement": "The slab's 4 methods with dispersion agree on the sign, and span 0.30 eV, or 43% of r²SCAN+rVV10's value."}, {"quantity": "desorption energy of the by-product, which includes the surface's relaxation afterwards, with no barrier searched for", "eV": {"r²SCAN+rVV10": 0.38, "HSE06-D3(BJ)": 0.23, "optB88-vdW": 0.31, "rev-vdW-DF2": 0.28}, "agreement": "The slab's 4 methods with dispersion agree on the sign, and span 0.15 eV, or 39% of r²SCAN+rVV10's value."}], "notes": ["Where two minima follow each other on the path, the saddle between them wasn't located. They can differ in conformation or in bonding.", "HSE06-D3(BJ)'s values are less sure, since the program warned of saddle 1 and saddle 2 (dispersion reference change)."], "states": [{"state": "the path's start", "is": "a minimum", "energy_eV": -0.12, "lengths_Å": {"H88–F84": 2.38, "Mo81–H87": 2.31, "H87–H88": 0.75, "Mo81–F84": 1.88}, "bonded_neighbours_Å": {"Mo81": "F85 1.86, F86 1.88, F84 1.88, F83 2.39, O82 1.93", "F84": "Mo81 1.88", "H87": "H88 0.75", "H88": "H87 0.75"}, "loewdin_charges_e": {"Mo81": 1.75, "F84": -0.46, "H87": 0.07, "H88": 0.07, "mean of all atoms": 0.04}, "moments_muB": {"cell": -2.0, "Mo81": -1.58, "F85": -0.11}, "gap_eV": {"r²SCAN+rVV10": 1.52, "HSE06-D3(BJ)": 2.14}, "dipole_e_Å": -0.13}, {"state": "saddle 1", "is": "a saddle", "energy_eV": 0.77, "lengths_Å": {"H88–F84": 4.02, "Mo81–H87": 3.05, "H87–H88": 0.74, "Mo81–F84": 1.91}, "angles_deg": {"H87–H88–F84": 97, "Mo81–F84–H88": 53, "H88–H87–Mo81": 98, "F84–Mo81–H87": 113}, "imaginary_wavenumber_per_cm": 124, "bonded_neighbours_Å": {"Mo81": "F85 1.87, F84 1.91, F86 1.91, F83 2.28, O82 1.94, H78 2.09", "F84": "Mo81 1.91", "H87": "H88 0.74", "H88": "H87 0.74"}, "loewdin_charges_e": {"Mo81": 1.74, "F84": -0.48, "H87": 0.04, "H88": 0.04, "mean of all atoms": 0.04}, "moments_muB": {"cell": -2.0, "Mo81": -1.61}, "gap_eV": {"r²SCAN+rVV10": 1.2, "HSE06-D3(BJ)": 1.84}, "dipole_e_Å": -0.41, "other_bonds_since_the_reactants": "H78–Mo81 formed"}, {"state": "intermediate 1", "is": "a minimum", "energy_eV": -0.64, "lengths_Å": {"H88–F84": 4.42, "Mo81–H87": 3.34, "H87–H88": 0.74, "Mo81–F84": 1.89}, "bonded_neighbours_Å": {"Mo81": "H78 1.66, F85 1.85, F86 1.89, F84 1.89, O82 2.36", "F84": "Mo81 1.89", "H87": "H88 0.74", "H88": "H87 0.74"}, "loewdin_charges_e": {"Mo81": 1.51, "F84": -0.48, "H87": 0.03, "H88": 0.05, "mean of all atoms": 0.04}, "moments_muB": {"cell": -2.0, "Mo81": -1.69}, "gap_eV": {"r²SCAN+rVV10": 1.2, "HSE06-D3(BJ)": 2.12}, "dipole_e_Å": -0.6, "other_bonds_since_the_reactants": "Si55–O82 and H78–Mo81 formed, and Si55–H78 and Mo81–O82 parted"}, {"state": "intermediate 2", "is": "a minimum", "energy_eV": -0.11, "lengths_Å": {"H88–F84": 2.53, "Mo81–H87": 2.11, "H87–H88": 0.77, "Mo81–F84": 1.92}, "other_bonds_since_the_reactants": "Si55–Mo81, H78–Mo81 and Mo81–H88 formed, and Mo81–F83 parted"}, {"state": "saddle 2", "is": "a saddle", "energy_eV": 0.69, "lengths_Å": {"H88–F84": 1.21, "Mo81–H87": 1.83, "H87–H88": 1.01, "Mo81–F84": 2.17}, "angles_deg": {"H87–H88–F84": 153, "Mo81–F84–H88": 62, "H88–H87–Mo81": 80, "F84–Mo81–H87": 65}, "imaginary_wavenumber_per_cm": 830, "bonded_neighbours_Å": {"Mo81": "H87 1.83, H88 1.93, H78 1.96, F86 1.86, F85 1.87, F84 2.17, O82 1.91", "F84": "H88 1.21, Mo81 2.17", "H87": "Mo81 1.83", "H88": "F84 1.21, Mo81 1.93"}, "loewdin_charges_e": {"Mo81": 1.57, "F84": -0.48, "H87": -0.1, "H88": 0.31, "mean of all atoms": 0.04}, "moments_muB": {"cell": -2.0, "Mo81": -1.62}, "gap_eV": {"r²SCAN+rVV10": 1.6, "HSE06-D3(BJ)": 2.12}, "dipole_e_Å": -0.34, "other_bonds_since_the_reactants": "H78–Mo81 formed, and Mo81–F83 parted"}, {"state": "the path's end", "is": "a minimum", "energy_eV": 0.31, "lengths_Å": {"H88–F84": 0.95, "Mo81–H87": 1.67, "H87–H88": 2.69, "Mo81–F84": 2.33}, "bonded_neighbours_Å": {"Mo81": "H87 1.67, F86 1.86, F85 1.86, F84 2.33, O82 1.93", "F84": "H88 0.95, Mo81 2.33", "H87": "Mo81 1.67", "H88": "F84 0.95"}, "loewdin_charges_e": {"Mo81": 1.49, "F84": -0.42, "H87": -0.14, "H88": 0.49, "mean of all atoms": 0.04}, "moments_muB": {"cell": -2.0, "Mo81": -1.69}, "gap_eV": {"r²SCAN+rVV10": 1.6, "HSE06-D3(BJ)": 2.14}, "dipole_e_Å": -0.39, "other_bonds_since_the_reactants": "Mo81–F83 parted"}, {"state": "the surface after the step", "is": "a minimum", "lengths_Å": {"Mo81–H87": 1.68}, "bonded_neighbours_Å": {"Mo81": "H87 1.68, F85 1.86, F86 1.86, O82 1.88", "H87": "Mo81 1.68"}, "loewdin_charges_e": {"Mo81": 1.45, "H87": -0.13, "mean of all atoms": 0.04}, "moments_muB": {"cell": -2.0, "Mo81": -1.68}, "gap_eV": {"r²SCAN+rVV10": 1.69, "HSE06-D3(BJ)": 2.14}, "band_edges_from_the_vacuum_eV": {"r²SCAN+rVV10": {"highest_filled": -5.8, "lowest_empty": -4.11}, "HSE06-D3(BJ)": {"highest_filled": -6.07, "lowest_empty": -3.93}}, "dipole_e_Å": -0.35, "other_bonds_since_the_reactants": "Mo81–F83 parted"}, {"state": "the leaving gas", "is": "a molecule of HF", "lengths_Å": {"H88–F84": 0.92}, "bonded_neighbours_Å": {"F84": "H88 0.92", "H88": "F84 0.92"}, "loewdin_charges_e": {"F84": -0.46, "H88": 0.53, "mean of all atoms": 0.04}, "homo_lumo_gap_eV": {"r²SCAN+rVV10": 9.74, "HSE06-D3(BJ)": 10.74}}], "vibrations_at_its_top": {"method": "r²SCAN+rVV10, harmonic, with imaginary wavenumbers written as negative", "moving_atoms": "H4F3MoOSi", "zero_point_energy_less_the_reactants_eV": 0.03, "wavenumbers_per_cm": [4390, 2099, 1749, 1103, 741, 686, 652, 626, 612, 581, 549, 548, 340, 306, 291, 278, 212, 189, 178, 175, 150, 118, 99, 87, 76, 60, 54, 39, 33, -153]}, "positions_Å": {"saddle 1": "H78 -2.72 10.88 16.53; Mo81 -1.34 9.49 17.25; O82 -1.31 9.47 15.31; F83 0.17 7.98 16.45; F84 0.09 10.75 17.23; F85 -1.90 10.06 18.93; F86 -2.61 8.07 17.22; H87 -0.90 7.23 19.25; H88 -0.25 7.45 19.52", "the surface after the step": "Mo81 -1.59 9.33 17.75; O82 -0.77 8.96 16.10; F85 -1.00 10.81 18.70; F86 -3.26 8.57 18.07; H87 -0.73 8.19 18.63"}, "notes_on_the_results": {"doubts": ["Intermediate 2 lies 0.53 eV above intermediate 1. No path up to it was converged, so a higher saddle may lie there.", "By intermediate 1, Si55–H78 parted too. The energies include that.", "At saddle 1 none of the step's own bonds is clearly forming or breaking: each is either well beyond a bond's length or little changed by the unstable mode, in which Mo81 moves most. So it's either a very loose saddle or that of another motion on the way, such as a group's turning. Values that rest on it are this path's, and a better path may lie lower."]}}], "rates": {"about": "Rates are by transition-state theory, from each named method's energies on r²SCAN+rVV10's structures, with a value for each temperature. The spread is the range of the methods' logarithms. rev-vdW-DF2 and optB88-vdW are close kin, so their agreement shows little. Gases are ideal, with their translation, rigid rotation, symmetry number and spin. Calculated vibrations are r²SCAN+rVV10's harmonic ones, of the whole molecule and of the surface's light atoms that it engages. A small imaginary one counts as real, and any under 50 cm⁻¹ is raised to that. Every site is taken to cover 0.2 nm², to match the calculated one, to ignore its neighbours and to trap each molecule that strikes it while it's empty. Desorption follows from that by detailed balance. “At once” marks a constant over kT/h, about 10¹³ s⁻¹, where this theory fails and no spread is given. A reaction's rate is how fast an unreacted site is converted for good, if that were its only reaction. A product can fall back until its by-product leaves, or until a further step uses it up, which is assumed to take a second. Only the time that a site spends unreacted is counted, unless a reaction's note says otherwise, so a rate can exceed that step's. The rate includes the wait for a molecule, so it can't exceed the collisions, and methods that all reach that limit may still differ on the barrier. Tunnelling, other conformers and a weakly bound molecule's free gliding are left out, so the spread isn't the whole error. These are single steps on an ideal face, and not rates of growth.", "celsius": [150, 250, 350, 450], "gas_pressure_Pa": 10, "log10_collisions_with_a_site_per_second": [5.3, 5.2, 5.2, 5.1], "the_whole_molecule": {"vibrations": "calculated", "entropy_of_adsorption_J_per_mol_K_at_250_C_and_1_bar": -92, "desorption": {"log10_rate_constant_per_second": {"r²SCAN+rVV10": ["at once", "at once", "at once", "at once"], "rev-vdW-DF2": ["at once", "at once", "at once", "at once"], "optB88-vdW": ["at once", "at once", "at once", "at once"], "HSE06-D3(BJ)": ["at once", "at once", "at once", "at once"]}}, "log10_share_of_sites_taken_if_it_did_not_react": {"r²SCAN+rVV10": [-8.4, -8.5, -8.5, -8.5], "rev-vdW-DF2": [-9.2, -9.1, -9.1, -9.0], "optB88-vdW": [-9.0, -9.0, -8.9, -8.9], "HSE06-D3(BJ)": [-9.0, -9.0, -8.9, -8.9], "spread": [0.8, 0.6, 0.6, 0.5]}}, "reactions": [{"equation": "MoF₄(μ-O)* + H₂ → MoHF₃(μ-O)* + HF", "vibrations": "calculated", "over_its_transition_state_from_the_bound_molecule": {"log10_prefactor_per_second_at_250_C": 13.7, "arrhenius_activation_energy_eV_at_250_C": {"r²SCAN+rVV10": 0.85, "rev-vdW-DF2": 0.75, "optB88-vdW": 0.8, "HSE06-D3(BJ)": 0.91}, "log10_rate_constant_per_second": {"r²SCAN+rVV10": [3.6, 5.5, 6.8, 7.8], "rev-vdW-DF2": [4.8, 6.5, 7.6, 8.5], "optB88-vdW": [4.2, 6.0, 7.2, 8.1], "HSE06-D3(BJ)": [2.9, 5.0, 6.4, 7.4], "spread": [1.9, 1.5, 1.2, 1.1]}}, "log10_reverse_rate_constant_per_second": {"r²SCAN+rVV10": [10.7, 11.5, 12.1, 12.6], "rev-vdW-DF2": [11.9, 12.6, 13.0, "at once"], "optB88-vdW": [12.1, 12.7, 13.1, "at once"], "HSE06-D3(BJ)": [8.2, 9.5, 10.4, 11.1], "spread": [3.9, 3.2, 2.7, null]}, "desorption_of_its_by_product": {"log10_prefactor_per_second_at_250_C": 15.6, "arrhenius_activation_energy_eV_at_250_C": {"r²SCAN+rVV10": 0.29}, "log10_rate_constant_per_second": {"r²SCAN+rVV10": [12.1, 12.8, "at once", "at once"], "rev-vdW-DF2": ["at once", "at once", "at once", "at once"], "optB88-vdW": [12.9, "at once", "at once", "at once"], "HSE06-D3(BJ)": ["at once", "at once", "at once", "at once"]}}, "log10_chance_that_a_colliding_molecule_reacts_before_it_leaves": {"r²SCAN+rVV10": [-10.1, -8.2, -6.9, -5.9], "rev-vdW-DF2": [-9.7, -7.9, -6.6, -5.8], "optB88-vdW": [-10.1, -8.2, -6.9, -6.2], "HSE06-D3(BJ)": [-11.4, -9.2, -7.7, -6.7], "spread": [1.7, 1.3, 1.1, 0.9]}, "log10_rate_per_site_per_second": {"r²SCAN+rVV10": [-4.8, -3.0, -1.7, -0.8], "rev-vdW-DF2": [-4.4, -2.7, -1.5, -0.7], "optB88-vdW": [-4.9, -3.0, -1.8, -1.0], "HSE06-D3(BJ)": [-6.1, -4.0, -2.6, -1.5], "spread": [1.7, 1.3, 1.1, 0.8]}}]}, "notes_on_the_results": {"doubts": ["The fragment is taken as given. By r²SCAN+rVV10 at 250 °C and 10 Pa it forms at 10^-7.8 s⁻¹ for each site, and falls back at 10^-5.4 s⁻¹. That first reaction has doubts of its own. A faster one sends the precursor's centre back to the gas, and so leaves no fragment.", "D3's coefficients for Mo switch near these structures, by a step of about 0.09 eV for each such atom, so HSE06-D3(BJ)'s values are less sure."]}, "run_times": ["r²SCAN+rVV10 relaxation, with the learned potential PET-MAD choosing the steps, 6 runs (86 to 88 atoms): 211 to 705 s each on 16 vCPUs (AMD EPYC, Intel Xeon).", "r²SCAN+rVV10 single point, with a search for lower electronic states, 12 runs (86 to 88 atoms): 138 to 909 s each on 16 vCPUs (AMD EPYC, Intel Xeon).", "r²SCAN+rVV10 relaxation of a molecule in the DFT code, with the learned potential PET-MAD choosing the steps, 2 runs (2 atoms): 11 to 14 s each on 8 vCPUs (AMD EPYC).", "r²SCAN+rVV10 single point of a molecule in the DFT code, with a search for lower electronic states, 2 runs (2 atoms): 14 s each on 8 vCPUs (AMD EPYC).", "search for the step's paths with the learned potential PET-MAD and D3(BJ) (88 atoms): 2,604 s on 16 vCPUs (AMD EPYC).", "first guesses at the step's saddles with the learned potential PET-MAD and D3(BJ) (88 atoms): 319 s on 16 vCPUs (AMD EPYC).", "searches for saddles and their ends with a learned potential, and not DFT, 3 runs (88 atoms): 50 to 198 s each on one shared H100.", "turning groups about their bonds, with no energies: 2 s on 4 vCPUs (AMD EPYC).", "checks of the proposed structures with the learned potential PET-MAD and D3(BJ) (88 atoms): 279 s on 8 vCPUs (AMD EPYC).", "r²SCAN+rVV10 search for saddles and their ends in the DFT code, with the learned potential PET-MAD choosing the steps (88 atoms): 1,928 s on 32 vCPUs (AMD EPYC).", "r²SCAN+rVV10 search for saddles and their ends in the DFT code, with the learned potential PET-MAD choosing the steps, 2 runs (88 atoms): 6,667 to 7,910 s each on 16 vCPUs (Intel Xeon).", "anneals by molecular dynamics, and relaxations with a learned potential, and not DFT (86 atoms): 35 s on one shared H100.", "rev-vdW-DF2 single point of a molecule in the DFT code, with a search for lower electronic states, 2 runs (2 atoms): 10 to 11 s each on 8 vCPUs (AMD EPYC).", "optB88-vdW single point of a molecule in the DFT code, with a search for lower electronic states, 2 runs (2 atoms): 9 to 18 s each on 8 vCPUs (AMD EPYC, Intel Xeon).", "HSE06-D3(BJ) single point of a molecule in the DFT code, with a search for lower electronic states, 2 runs (2 atoms): 13 to 18 s each on 8 vCPUs (AMD EPYC, Intel Xeon).", "rev-vdW-DF2 single point, with a search for lower electronic states (86 atoms): 262 s on 16 vCPUs (Intel Xeon).", "optB88-vdW single point, with a search for lower electronic states (86 atoms): 193 s on 16 vCPUs (Intel Xeon).", "HSE06-D3(BJ) single point, with a search for lower electronic states (86 atoms): 1,802 s on 16 vCPUs (Intel Xeon).", "rev-vdW-DF2 single points on 6 structures in the DFT code, with a search for lower electronic states (88 atoms): 2,382 s on 16 vCPUs (Intel Xeon).", "optB88-vdW single points on 6 structures in the DFT code, with a search for lower electronic states (88 atoms): 2,270 s on 16 vCPUs (Intel Xeon).", "HSE06-D3(BJ) single points on 6 structures in the DFT code, with a search for lower electronic states (88 atoms): 8,468 s on 16 vCPUs (Intel Xeon).", "r²SCAN+rVV10 force constants by finite differences in the DFT code, 7 runs (86 to 88 atoms): 224 to 4,738 s each on 16 vCPUs (AMD EPYC, Intel Xeon).", "r²SCAN+rVV10 force constants by finite differences in the DFT code, 2 runs (2 atoms): 23 to 94 s each on 8 vCPUs (AMD EPYC, Intel Xeon)."]}